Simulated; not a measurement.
{"property": "capture of carriers at a defect's level", "host": "α-quartz SiO₂", "formula": "SiO2", "space_group": "P3_221", "defect": "F on a site of O next to Ge on a site of Si", "symbol": "F_O–Ge_Si", "level": "(0/-1)", "method": "Every value is calculated by DFT, and not measured, in our plane-wave PAW DFT code. Each is under its method's name: the screened hybrid HSE06; DD-r²SCAN, which is r²SCAN with a share of 1/ε∞ = 0.417 of unscreened exact exchange; the middle-range hybrid HISS; or plain r²SCAN, whose gap is too narrow. The cell has 144 sites, on r²SCAN's lattice, with one mean-value k-point and smooth cutoffs centred on 510 eV (HSE06 and HISS) and 570 eV (DD-r²SCAN and r²SCAN). Each charge's start came from a search of many sites, shapes and spins in r²SCAN and HSE06, on an earlier build. HSE06 relaxed those starts. To find two states that a downhill path joins, one charge's structure is then given the other charge and relaxed. Each method relaxed both states at those spins, and followed each along the line through the minima, with closed shells kept unpolarised. Lower electronic states were searched for at both minima's structures, and not at the other points. The points take a looser SCF tolerance than the default, which moved a test's energy by under 0.2 meV. Where the carrier leaves its orbital on the defect, the difference of the two curves is extended as a straight line. Levels have Kumagai and Oba's correction (Phys. Rev. B 89, 195205), and count from that method's own band edges. The ions beyond the cell are added, as a second vibration that a point charge displaces, to the relaxation energies, Huang–Rhys factors, light, barriers and cross-sections. Cross-sections follow Alkauskas, Yan and Van de Walle (Phys. Rev. B 90, 075202), on each method's anharmonic curves. All take HSE06's electron–phonon coupling with the bands within 26 meV of the edge, uncorrected for the cell's charge, and a point charge's Sommerfeld factor at HSE06's harmonic mean mass. That analysis is by our own code. There is no spin–orbit coupling, dispersion term, vibrational entropy or narrowing of the gap by vibrations.", "lab_check": {"result": "This kind missed most of the marks that were set before it was compared with measurements. Only its levels passed. The figures are HSE06's, mostly for Si, Ge and GaN, and no gate oxide or silicon nitride was checked.", "levels": "Passed in HSE06 and DD-r²SCAN, and missed in the other two. 55 of 57 were found, and missed by 0.13 eV on average (10% of the gap), and by up to 0.67. DD-r²SCAN's missed by 0.13, HISS's by 0.18 and r²SCAN's by 0.28. Differences within a host missed by 0.14 eV, which is 90% of their mean size, though those over 0.2 eV had the right sign in 93% of pairs. The only three in oxides (Ga₂O₃ and ZnO) were all about 0.4 eV too shallow (34 to 71% of their depth). HSE06's gaps of GaN and AlN are 8% too narrow, and the other hybrids' 5 to 16% too wide. Oxides' gaps may be further off.", "relaxation_energies": "Missed. 20 were too large by 0.17 eV on average (53% of the measured mean), as an offset and not a factor, and the other hybrids' were larger still. In GaN about 0.07 eV of that comes from how the measured ones are defined. Changes within a host were good to 28%, and those over 0.1 eV had the right sign in 96% of pairs. Ten phonon energies were 37% too low, largely as they leave out the ions beyond the cell.", "light": "Missed. All 16 energies were too low, by 0.45 eV on average (17%; DD-r²SCAN's missed by 12% and HISS's by 11%) and by up to 1.3 in ZnO, though changes over 0.2 eV within a host all had the right sign. Ten widths in GaN were within 11% on average, but their order was unreliable.", "cross_sections": "Missed badly. 30 of 44 got a value. The 16 that release under three times their relaxation energy were off by a median factor of 10, and by up to 10⁵. The other 14 were off by a median factor of about 6,000, and by up to 10¹⁰ or more, nearly all too low, as were all 7 at attractive centres.", "barriers": "Missed. The cross-sections' own had a value for only 11, which missed by 0.02 eV on average, or as much as their size. Of the 16 classical barriers on the curves, 8 were under 0.1 eV, and the rest were 0.12 to 2.3 eV. So a high barrier or a small cross-section here doesn't show that the real capture is slow."}, "known_error": "A random sample, of 69 levels of 25 defects, was repeated in HSE06 in a cell about twice as large, at one k-point. In gaps over 2 eV the levels moved by 0.3% of the gap on average, the relaxation energies by 1.5% of their mean and the barriers by 5% of theirs. In narrower gaps those were 1.3%, 7% and 27%, the last mostly in a few cases. Cross-sections typically moved under twofold, but at worst by over 10⁵ (in Ge). By the later, fuller set of those repeats, about one in nine distances between the minima, and one in seven Huang–Rhys factors, moved by 10% or more. Searching 26 crossings in all coordinates changed their barriers by about 20% of their mean, and lowered 5 by over 0.1 eV. In a small cell, VASP's HSE06 repeated 172 sums of the two relaxation energies to 0.3% of their mean in the wider gaps, and to 0.5% in the narrower. In one more it ended in another electronic state, and was 55% higher. A barrier that rests on an extended curve is rough. Searching 61 defects again, with three times the random moves, found a lower state at 7 of their 183 stable charges (4%).", "definitions": "Q is the mass-weighted distance along the straight line from the higher charge's minimum (x = 0) to the lower's (x = 1). A charge's relaxation energy is its energy at the other's structure above its own minimum. Its phonon energy is from the cell's curvature along Q about that minimum, and its Huang–Rhys factor counts the phonons in its relaxation. A barrier on the curves is the least classical energy at which the two states meet, with the carrier at its band's edge. Tunnelling or a crossing off the line can make a real activation energy far lower, and a repulsive centre's field adds to it. Marcus's is (released − λ)²/4λ, for the mean relaxation energy λ, where the two are within twofold. A capture is inverted if it releases more than the final charge's relaxation energy. Light's energies are vertical ones, between the level and that band's edge. They're given where they lie in the gap and both charges keep the carrier on the defect, and don't show that it glows. A width is at half height, for a Gaussian. It takes one vibration along the line for all those in the cell, and so is narrower than they would give wherever soft and stiff ones both take part. A cross-section is for direct capture by many phonons alone, into one final structure, and is the coefficient over √(3kT/m), with the density-of-states mass. It leaves out capture through excited or hydrogen-like states, other vibrations, Auger capture and light, so a real one can be far larger. The carrier is taken to be in its band, though many oxides trap holes by themselves. A host's atom between the sites, with an empty site beside it, has sometimes just swung aside by about 1 Å, with its bonds whole. A small v is a vacancy.", "notes_with_values_in_HSE06_unless_they_name_another_method": ["Some of these results are doubtful; see the notes after them."], "band_gap_eV": {"HSE06": 7.82, "DD-r²SCAN": 10.58, "HISS": 8.97, "r²SCAN": 6.61}, "level_above_valence_band_eV": {"HSE06": 4.42, "DD-r²SCAN": 6.3, "HISS": 5.17, "r²SCAN": 3.57}, "distance_between_the_minima_u½Å": {"HSE06": 7.9, "DD-r²SCAN": 8.18, "HISS": 8.21, "r²SCAN": 7.69}, "longest_move_of_an_atom_Å": {"HSE06": 0.84, "DD-r²SCAN": 0.86, "HISS": 0.87, "r²SCAN": 0.82}, "part_of_each_relaxation_energy_from_ions_beyond_the_cell_eV": 0.33, "states": [{"charge": 0, "net_spin_μB": 1, "structure_in_HSE06": "One F lies 0.86 Å from a 2-fold site of O, with 1 Si at 1.60 Å. One Ge lies on a 4-fold site of Si, with 3 O at 1.76 to 1.77 Å. Those two atoms are 2.43 Å apart.", "relaxation_energy_eV": {"HSE06": 2.76, "DD-r²SCAN": 3.15, "HISS": 3.07, "r²SCAN": 2.55}, "phonon_energy_meV": {"HSE06": 23, "DD-r²SCAN": 23, "HISS": 23, "r²SCAN": 23}, "Huang_Rhys_factor": {"HSE06": 110.0, "DD-r²SCAN": 120.0, "HISS": 120.0, "r²SCAN": 100.0}}, {"charge": -1, "net_spin_μB": 0, "structure_in_HSE06": "One F lies between the sites, with 1 Si at 1.67 Å. One Ge lies 0.35 Å from a 4-fold site of Si, with 3 O at 1.78 to 1.80 Å and 1 Si at 2.50 Å. A 2-fold site of O is empty, 1.56 Å from the F and 1.30 Å from the Ge. Those two atoms are 2.69 Å apart.", "relaxation_energy_eV": {"HSE06": 2.1, "DD-r²SCAN": 2.22, "HISS": 2.25, "r²SCAN": 2.0}, "phonon_energy_meV": {"HSE06": 29, "DD-r²SCAN": 29, "HISS": 29, "r²SCAN": 28}, "Huang_Rhys_factor": {"HSE06": 64.0, "DD-r²SCAN": 68.0, "HISS": 68.0, "r²SCAN": 62.0}}], "electron_capture": {"reaction": "F_O–Ge_Si(0) + e⁻ → F_O–Ge_Si(-1)", "centre": "neutral", "energy_released_eV": {"HSE06": 3.41, "DD-r²SCAN": 4.28, "HISS": 3.8, "r²SCAN": 3.04}, "barrier_on_the_curves_eV": {"DD-r²SCAN": "not found, as the level stops moving"}, "Marcus's_barrier_eV": {"HSE06": 0.1, "DD-r²SCAN": 0.24, "HISS": 0.12, "r²SCAN": 0.06}, "emitted_light_eV": {"HSE06": 1.3, "DD-r²SCAN": 2.06, "HISS": 1.55, "r²SCAN": 1.04}, "its_width_at_0_K_eV": {"HSE06": 0.52, "DD-r²SCAN": 0.52, "HISS": 0.52, "r²SCAN": 0.51}, "absorbed_light_that_frees_the_carrier_eV": {"HSE06": 6.17, "DD-r²SCAN": 7.43, "HISS": 6.87, "r²SCAN": 5.59}, "doubts_on_the_cross_section": "With the coupling at F_O–Ge_Si(0) instead, HSE06 gives 7.2e-20 cm².", "direct_multiphonon_cross_section_at_300_K_cm²": {"HSE06": 2.4e-17, "HISS": 1.2e-18, "r²SCAN": 5e-16}, "its_range_among_the_hybrids_in_decades": 1.3, "in_HSE06": {"coupling_eV_per_u½Å": 0.07, "coupling_taken_at": "F_O–Ge_Si(-1)", "Sommerfeld_factor_at_300_K": 1.0, "coefficient_at_300_K_cm³_per_s": 4e-10, "cross_section_cm²": {"150 K": 2.2e-17, "450 K": 3.5e-17}, "its_activation_energy_near_300_K_eV": 0.01}}, "hole_capture": {"reaction": "F_O–Ge_Si(-1) + h⁺ → F_O–Ge_Si(0)", "centre": "attractive", "energy_released_eV": {"HSE06": 4.42, "DD-r²SCAN": 6.3, "HISS": 5.17, "r²SCAN": 3.57}, "barrier_rests_on_an_extended_curve_in": "r²SCAN", "barrier_on_the_curves_eV": {"DD-r²SCAN": "not found, as too few points count"}, "Marcus's_barrier_eV": {"HSE06": 0.41, "DD-r²SCAN": 1.22, "HISS": 0.59, "r²SCAN": 0.18}, "emitted_light_eV": {"HSE06": 1.66, "DD-r²SCAN": 3.15, "HISS": 2.1, "r²SCAN": 1.02}, "its_width_at_0_K_eV": {"HSE06": 0.62, "DD-r²SCAN": 0.66, "HISS": 0.64, "r²SCAN": 0.58}, "absorbed_light_that_frees_the_carrier_eV": {"HSE06": 6.52, "DD-r²SCAN": 8.52, "HISS": 7.42, "r²SCAN": 5.57}, "doubts_on_the_cross_section": "With the coupling at F_O–Ge_Si(-1) instead, HSE06 gives 2.3e-18 cm². An attractive centre often captures much faster through its hydrogen-like states. A value over 1.0e-14 cm² passes what s-wave scattering allows at 300 K, so it only shows that the capture is very fast.", "direct_multiphonon_cross_section_at_300_K_cm²": {"HSE06": 4.4e-17, "HISS": 4e-19, "r²SCAN": 2.7e-14}, "its_range_among_the_hybrids_in_decades": 2.0, "in_HSE06": {"coupling_eV_per_u½Å": 0.018, "coupling_taken_at": "F_O–Ge_Si(0)", "Sommerfeld_factor_at_300_K": 63.0, "coefficient_at_300_K_cm³_per_s": 2.5e-10, "cross_section_cm²": {"150 K": 3e-17, "450 K": 9.1e-17}, "its_activation_energy_near_300_K_eV": 0.03}}, "agreement_between_methods": {"the_level_lies": {"in the gap's upper half": "HSE06, DD-r²SCAN, HISS and r²SCAN"}, "the_lower_barrier_on_the_curves_is": {"the hole's": "HSE06 and r²SCAN", "neither, within 0.05 eV or both too high": "HISS"}, "the_electron's_capture_is": {"inverted": "HSE06, DD-r²SCAN, HISS and r²SCAN"}, "the_hole's_capture_is": {"inverted": "HSE06, DD-r²SCAN, HISS and r²SCAN"}, "range_of_λ_among_the_hybrids_as_percent_of_its_mean": 10}, "atoms_in_HSE06": {"orbital_that_takes_the_carrier": "By Löwdin's projections at x = 0.5 and one k-point, which can make like atoms differ, it has 54% on Ge1 (mostly s), 11% on O3 (mostly p), 7% on O1 (mostly p), 7% on F1 (mostly p) and 6% on Si1 (mostly p), and 0% on the half of the atoms that is furthest from the defect.", "bonds_and_near_distances_that_change_most_Å_from_0_to_-1": ["Si1–Ge1 3.427 → 2.502", "Si1–O6 1.599 → 1.696", "O4–Si1 1.593 → 1.668", "Si1–F1 1.599 → 1.672", "O5–Si1 1.597 → 1.650", "O2–Ge1 1.759 → 1.803"], "columns": "atom | place at x = 0, in Å from the defect's middle | move to x = 1, in Å | moments at x = 0 and 1, in μB | Bader charges likewise", "nearest_atoms": ["F1 | -0.89 -0.57 -0.60 | -0.79 -0.12 0.27 | 0.08 0.00 | -0.88 -0.91", "Ge1 | 0.89 0.57 0.60 | -0.17 -0.20 -0.34 | 0.54 0.00 | 2.01 1.51", "Si1 | -0.41 -1.77 -1.54 | 0.02 0.39 0.40 | 0.02 0.00 | 3.35 3.15", "O1 | 1.84 1.22 -0.72 | 0.08 0.00 -0.02 | 0.07 0.00 | -1.50 -1.53", "O2 | -0.17 1.87 1.12 | -0.04 -0.15 -0.12 | 0.06 0.00 | -1.50 -1.53", "O3 | 2.01 0.16 1.92 | -0.27 -0.16 -0.22 | 0.14 0.00 | -1.47 -1.52", "O4 | -1.24 -1.49 -2.86 | 0.08 0.31 0.26 | 0.00 0.00 | -1.67 -1.67", "O5 | -0.76 -3.10 -0.72 | 0.13 0.23 0.25 | 0.00 0.00 | -1.67 -1.67", "O6 | 1.15 -1.71 -1.88 | -0.03 -0.01 0.06 | 0.01 0.00 | -1.67 -1.67"]}, "curves_in_HSE06": {"columns": "x | Q in u½Å | the cell's energy in eV above its own minimum, of F_O–Ge_Si(0) | of F_O–Ge_Si(-1). Brackets mark a point that the curve leaves out, as one charge's electrons are changing their state there or before it, and a dash one that wasn't obtained.", "points": ["-0.74 | -5.82 | 2.592 | 5.228", "-0.55 | -4.31 | 1.403 | 3.919", "-0.37 | -2.91 | 0.616 | 2.965", "-0.20 | -1.56 | 0.169 | 2.296", "0.00 | 0.00 | 0.000 | 1.769", "0.12 | 0.99 | 0.058 | 1.529", "0.25 | 1.97 | 0.215 | 1.318", "0.38 | 2.96 | 0.445 | 1.098", "0.50 | 3.95 | 0.728 | 0.847", "0.62 | 4.93 | 1.055 | 0.569", "0.75 | 5.92 | 1.432 | 0.297", "0.88 | 6.91 | 1.881 | 0.085", "1.00 | 7.90 | 2.428 | 0.000", "1.17 | 9.20 | 3.341 | 0.196", "1.28 | 10.13 | 4.145 | 0.630", "1.41 | 11.12 | (5.169) | 1.430", "1.53 | 12.08 | – | 2.636"]}, "host_crystal": {"primitive_cell_Å": ["4.9192 0.0000 0.0000", "-2.4596 4.2602 0.0000", "0.0000 0.0000 5.4160"], "supercell_matrix": [[-2, 1, 0], [-2, -3, 0], [2, 1, 2]], "nearest_image_Å": 13, "means_over_directions_in_r²SCAN": {"optical_permittivity": 2.4, "static_permittivity": 4.5, "mean_longitudinal_optical_phonon_meV": 124}, "masses_of_one_band_and_valley_in_HSE06": {"electron": {"density_of_states": 0.49, "harmonic_mean": 0.49}, "hole": {"density_of_states": 4.2, "harmonic_mean": 3.0}}}, "notes_on_the_results": {"notes_with_values_in_HSE06_unless_they_name_another_method": ["This F_O–Ge_Si(0) lies 0.25 eV above the lowest that was found at that charge, and so is metastable. The level between the two charges' lowest states is at 4.67 eV from the valence band's edge.", "In F_O–Ge_Si(-1), F has left its site.", "In HSE06, DD-r²SCAN, HISS and r²SCAN an atom moves by over 0.6 Å, so one straight vibration describes the change only roughly.", "In DD-r²SCAN the level stops moving along the line before it reaches the conduction band. An excited state, which an extended curve may follow, or other motions could still take it there, so this doesn't show that electrons are captured slowly.", "A level that involves a strongly relaxed state can depend on the cell. "]}, "run_times": ["HSE06 relaxation and search for lower electronic states in our DFT code, 4 runs (144 atoms): 17 to 30 s each on one H100.", "HSE06 in our DFT code: both charges' relaxations, the points of both curves, and the searches for lower electronic states (144 atoms): 219 s on one H100.", "HSE06 relaxation of the perfect supercell, and band edges in the primitive cell, in our DFT code (144 atoms): 15 s on one H200.", "HSE06 electron–phonon couplings with the band edges in our DFT code (144 atoms): 119 s on one H100.", "DD-r²SCAN in our DFT code: both charges' relaxations, the points of both curves, and the searches for lower electronic states (144 atoms): 257 s on one H100.", "DD-r²SCAN relaxation of the perfect supercell, and band edges in the primitive cell, in our DFT code (144 atoms): 16 s on one H200.", "HISS in our DFT code: both charges' relaxations, the points of both curves, and the searches for lower electronic states (144 atoms): 228 s on one H100.", "HISS relaxation of the perfect supercell, and band edges in the primitive cell, in our DFT code (144 atoms): 24 s on one H200.", "r²SCAN in our DFT code: both charges' relaxations, the points of both curves, and the searches for lower electronic states (144 atoms): 606 s on 32 vCPUs (AMD EPYC 9755).", "r²SCAN relaxation of the perfect supercell, and band edges in the primitive cell, in our DFT code (144 atoms): 10 s on 32 vCPUs (AMD EPYC)."]}